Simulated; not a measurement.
{"formula": "InSbTe2", "space_group": "R-3m", "property": "relaxed structure and formation energy", "method": {"name": "r²SCAN+rVV10", "program": "dft"}, "notes": ["A learned potential took the relaxation's first steps, and DFT finished it. No distortion of lower symmetry was looked for, except any that an order of spins or orbitals brings, so the crystal may be unstable against one.", "The values with spin–orbit coupling rest on a further run, with no atom moved. All the others leave it out.", "The hull is built from a list of measured and predicted phases of these elements, in the same method. Most of those were relaxed by a learned potential and then loosely by DFT, which in a few left the potential's cell as it was.", "The states at the Fermi level are averaged over about 0.1 eV.", "The formation energy is relative to fcc In, rhombohedral Sb and trigonal Te.", "Our list of phases has no other structure of this formula, so none was compared."], "structure": {"cell": {"a": 4.443, "c": 21.995}, "sites": [["In", "3a", 0, 0, 0], ["Sb", "3b", 0, 0, 0.5], ["Te", "6c", 0, 0, 0.247]], "relaxed_in": "r²SCAN+rVV10", "before_relaxation": {"source": "a calculated one from the Alexandria database", "space_group": "R-3m", "cell": {"a": 4.493, "c": 22.541}, "sites": [["In", "3a", 0, 0, 0], ["Sb", "3b", 0, 0, 0.5], ["Te", "6c", 0, 0, 0.2446]]}}, "values": {"formation_energy_eV_per_atom": -0.201, "energy_above_hull_meV_per_atom": 89, "cohesive_energy_eV_per_atom": 2.81, "band_gap_eV": 0.0, "states_at_fermi_level_per_eV_per_atom": 0.05, "unenhanced_sommerfeld_coefficient_mJ_per_K2_per_mol_of_atoms": 0.12, "density_g_per_cm3": 6.52, "volume_Å3_per_atom": 31.33, "magnetic_order": "none", "formation_energy_with_spin_orbit_eV_per_atom": -0.195, "band_gap_with_spin_orbit_eV": 0.0, "states_at_fermi_level_with_spin_orbit_per_eV_per_atom": 0.07, "dimensions_of_bonding": 3, "is_polar": false, "nearest_neighbours_Å": {"Sb–Te": 3.11, "In–Te": 3.19}, "neighbours": {"In": "6 Te at 3.19 Å [InTe₆ octahedron]", "Sb": "6 Te at 3.11 Å [SbTe₆ octahedron]", "Te": "3 Sb at 3.11 Å and 3 In at 3.19 Å"}, "lowest_mixture_of_other_formulas": [{"formula": "In2Te3", "space_group": "Cc", "share_of_atoms": 0.625, "formation_energy_eV_per_atom": -0.42, "structure_is_from": "our own calculations"}, {"formula": "Sb8Te9", "space_group": "R-3m", "share_of_atoms": 0.236, "formation_energy_eV_per_atom": -0.115}, {"formula": "Sb", "share_of_atoms": 0.139}], "energy_above_that_mixture_meV_per_atom": 89}, "notes_on_the_results": {"notes": ["Through its 6 Te, In shares edges with 6 In and 6 Sb, and corners with 6 Sb. Through its 6 Te, Sb shares edges with 6 In and 6 Sb, and corners with 6 In.", "No moments survive from a start with parallel spins.", "It has no gap, as the valence and conduction bands overlap, by at least 0.32 eV.", "With spin–orbit coupling it has no gap, as the valence and conduction bands overlap by at least 0.12 eV. Without it there is none, as they overlap by at least 0.32 eV. The two overlaps come from different k-points, so a change in them needn't all be the coupling's."], "on_the_method": {"known_error": "On compounds with a large volume per atom in our tests, it missed measured formation enthalpies by 0.06 eV per atom and volumes by 1.7% on average. Its competing phases and elements may have used any of our builds. Put on one zero, their energies agreed within 0.13 meV per atom in nine of ten, but about one magnetic run in fifty ended in another state."}}, "run_times": {"relaxation_and_ground_state": ["The learned potential PET-MAD, first guess at the structure, which DFT may not use (4 atoms): 14 s on 4 vCPUs (Intel Xeon).", "r²SCAN+rVV10 single point, 4 runs (4 atoms): from 5 s (108 k-points, spin-polarised, light settings) to 7 s (75 k-points, spin-polarised) on 4 vCPUs (AMD EPYC), summing to 23 s.", "r²SCAN+rVV10 relaxation, 2 runs (4 atoms): 9 s (338 k-points, 4 steps) and 35 s (196 k-points, 5 steps) on 4 vCPUs.", "r²SCAN+rVV10 single point with band energies, 3 runs (4 atoms, 196 k-points): from 7 s (bands at 34 k-points) to 31 s (bands at 99 k-points) on 4 vCPUs, summing to 46 s.", "r²SCAN+rVV10 single point with band energies (4 atoms, 196 k-points, bands at 665 k-points): 12 s on 16 vCPUs (AMD EPYC).", "r²SCAN+rVV10 single point with density of states (4 atoms, 1,323 k-points): 9 s on 16 vCPUs (AMD EPYC).", "r²SCAN+rVV10+SOC single point with density of states (4 atoms, 1,323 k-points): 26 s on 16 vCPUs (AMD EPYC).", "r²SCAN+rVV10+SOC single point with band energies (4 atoms, 1,323 k-points, bands at 11 k-points): 13 s on 16 vCPUs (AMD EPYC).", "Together these used 24 vCPU-minutes."]}}